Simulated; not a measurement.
{"formula": "CdSe", "space_group": "P6_3mc", "property": "a dopant's or impurity's charge states, levels and formation energy", "of": {"defect": "Si on Cd's site"}, "series": ["Guests on Cd's site in CdSe (P6_3mc)", "Si on Cd's site in different crystals"], "results": {"r²SCAN+rVV10": {"method": {"name": "r²SCAN+rVV10 supercell at one k-point, searched from several starting structures in PBEsol, corrected for its size, and set against HSE06's band edges, with the energies of the states that are stable or nearly so from a larger supercell of 96 atoms at four k-points", "program": "VASP 6.6.1 for the supercells and the alignment of the band edges, and our DFT code for the host's permittivities, gap in HSE06 and competing phases, with our own scripts for the search, the relaxations and the size correction", "known_error": "As it's run here, against 16 measured levels of s and p elements on a site (12 in Si or Ge), this method was 0.09 eV off on average, or 7% of the gap (34% at worst), where guessing mid-gap is 31% off. That passed our mark. It gave no value for 2 more. The tests of the method as it's run here weren't blind: the calculation, and our rules for which values count, were refined after results on those cases had been seen, though nothing was fitted to them. Formation energies were checked only for 8 interstitial 3d metals in Si, and were 0.43 eV (16%) from measured ones on average, and mostly too low.", "formation_energies": "They are VASP's, all raised by 0.01 eV, which is our DFT code's difference from it on single points at a charge of +2, each with its own elements. That is because VASP's PAW files here are lighter."}, "values": {"host_band_gap_in_HSE06_eV": 1.58, "stable_charges": [2, 1], "further_charges_may_be_stable": true, "transition_levels": [{"charges": "+2/+1", "above_valence_band_eV": null, "below_conduction_band_eV": null}], "formation_energy_with_fermi_level_at_valence_band_top_eV": {"+2": -1.1, "+1": null}, "formation_energy_with_fermi_level_in_mid_gap_eV": 0.49, "growth_for_these_energies": {"favours_the_defect": "most", "chemical_potentials_from_elements_at_0_K_eV": {"Si": 0.0, "Cd": -0.61}, "in_equilibrium_with": ["elemental Si", "solid Cd₄SiSe₆ from the Materials Project"]}}, "bader_charges": {"method": "Bader's partition of r²SCAN+rVV10's density in our DFT code, on VASP's structures and spins, in units of e. They are usually much smaller than formal charges.", "by_the_cell's_charge": {"+2": {"guest": 2.14, "atom_that_it_replaces": 0.82, "nearest_neighbours": [{"element": "Se", "count": 4, "mean_charge": -0.96, "in_the_perfect_crystal": -0.82}]}}}, "second_code": {"method": "Our DFT code repeated the stable states in r²SCAN+rVV10 as single points on VASP's structures and spins, with its own PAW files and its own energies of the elements. It then searched each for a lower electronic state, with the spin free and the atoms held. The structures, the band edges, any change in a larger supercell and any hydrogen-like estimate are taken from the first calculation, so those aren't checked.", "formation_energy_from_the_elements_in_mid_gap": {"VASP_eV": 1.08, "dft_eV": 1.09, "difference_as_percent": 0.9}, "search_by_charge": {"+2": "It found no state more than 0.05 eV lower."}}}, "HSE06": {"method": {"name": "HSE06 supercell at one k-point, with the atoms relaxed from where r²SCAN+rVV10 left them after a search in PBEsol, and corrected for its size, with r²SCAN+rVV10's changes of energy in a larger supercell of 96 atoms at four k-points", "program": "Our DFT code, after the semilocal runs in VASP 6.6.1, with our own scripts for the search, the relaxations and the size correction", "known_error": "As it's run here, against 18 measured levels of s and p elements on a site (13 in Si or Ge), this method was 0.08 eV off on average, or 9% of the gap (36% at worst), and mostly too high, where guessing mid-gap is 32% off. That passed our mark. The tests of the method as it's run here weren't blind: the calculation, and our rules for which values count, were refined after results on those cases had been seen, though nothing was fitted to them."}, "values": {"host_band_gap_eV": 1.58, "stable_charges": null, "transition_levels": [{"charges": "+2/+1", "above_valence_band_eV": null, "below_conduction_band_eV": null}, {"charges": "+1/0", "above_valence_band_eV": null, "below_conduction_band_eV": null}]}}, "DD-RSH-CAM": {"method": {"name": "DD-RSH-CAM supercell at one k-point, with the atoms relaxed from where r²SCAN+rVV10 left them after a search in PBEsol, and corrected for its size, with r²SCAN+rVV10's changes of energy in a larger supercell of 96 atoms at four k-points", "program": "Our DFT code, after the semilocal runs in VASP 6.6.1, with our own scripts for the search, the relaxations and the size correction", "known_error": "As it's run here, against 16 measured levels of s and p elements on a site (13 in Si or Ge), this method was 0.10 eV off on average, or 10% of the gap (42% at worst), and mostly too high, where guessing mid-gap is 31% off. That passed our mark. It gave no value for 2 more. The tests of the method as it's run here weren't blind: the calculation, and our rules for which values count, were refined after results on those cases had been seen, though nothing was fitted to them."}, "values": {"host_band_gap_eV": 2.1, "stable_charges": [2, 0], "further_charges_may_be_stable": true, "transition_levels": [{"charges": "+2/0", "above_valence_band_eV": 2.01, "below_conduction_band_eV": 0.09}]}}}, "agreement": "The functionals r²SCAN+rVV10 and DD-RSH-CAM agree that this defect can turn positive (a donor level), but not on its charges: in r²SCAN+rVV10 it is stable at a charge of +2 and +1; in DD-RSH-CAM at +2 and 0. A level counts here however deep it is, and needn't dope the crystal. In r²SCAN+rVV10 a state at a disputed charge isn't counted, so that difference may not be real. Further charges may be stable in each. The defect has no settled list of charges in HSE06. No level has a value in two of them. Levels that aren't settled in r²SCAN+rVV10 and HSE06 are left out of this comparison, and may differ more. These results aren't independent: the hybrids start from r²SCAN+rVV10's structures and spins, or from each other's, and try no other charge, and r²SCAN+rVV10 takes HSE06's band edges.", "formation_energy_from_the_elements_in_mid_gap": {"about": "The guest comes from its element at 0 K, and any atom that it replaces returns to its own, so no compound limits their chemical potentials. The Fermi level is in the middle of HSE06's gap, and each method has its own lowest charge there. The elements have r²SCAN's structures and magnetic orders in each method, but for weak moments and moves worth under 0.05 eV, and any change that r²SCAN found in a larger supercell is added in each. Unless it's noted otherwise, the r²SCAN and rev-vdW-DF2 values are VASP's, shifted by our DFT code's difference from it on single points in r²SCAN. The HSE06 value comes from the same code and supercells as its levels, with no dispersion forces. The rev-vdW-DF2 value comes from single points in VASP on r²SCAN's structures and spins, at each charge within 0.5 eV of the lowest in r²SCAN. HSE06's and rev-vdW-DF2's formation energies haven't been checked against measurements.", "r²SCAN+rVV10": {"program": "VASP, shifted towards our DFT code", "charge": 2, "energy_eV": 1.09}, "HSE06": {"no_value": "It isn't settled in this method."}, "rev-vdW-DF2": {"program": "VASP, shifted towards our DFT code", "charge": 2, "energy_eV": 0.78}, "agreement": {"on_the_sign": "they agree", "spread_eV": 0.31, "spread_as_percent_of_the_mean_size": 33}}, "explaining_quantities": {"about": "These are for the first supercell, and the charges that came out stable, except those whose energy is only an estimate. Each functional relaxes from the last one's structure, and stops once it's predicted to gain under 8 meV more (16 in r²SCAN, after its first step), so distances may be a few hundredths of an Å off its own minimum, or still the last one's. One k-point can split bonds that should be equal, by as much as 6% for a soft centre in a narrow gap, and so a splitting of that size doesn't show a real distortion. A guest's move off its site may be false too. Orbitals are Kohn–Sham ones at the supercell's one k-point, which misses the band edges, and count from that functional's own valence-band top with no correction for the cell's charge, so they aren't transition levels. The nearest atoms needn't all be bonded.", "host_band_edges_on_r²SCAN+rVV10's_structure_with_the_mean_potentials_aligned": {"r²SCAN+rVV10": {"valence_band_top_eV": 0.0, "conduction_band_bottom_eV": 1.07}, "HSE06": {"valence_band_top_eV": -0.29, "conduction_band_bottom_eV": 1.3}}, "host_static_permittivity_in_r²SCAN_principal_values": [9.4, 9.4, 9.9], "r²SCAN+rVV10": {"moments_and_shares": "within VASP's atomic spheres", "nearest_atoms_of_the_replaced_atom_Å": {"Se": [2.64, 2.64, 2.64, 2.65]}, "by_charge": {"+2": {"nearest_atoms_Å": {"Se": [2.32, 2.32, 2.32, 2.33]}, "guest_off_its_site_Å": 0.01, "largest_move_of_a_host_atom_Å": 0.33, "the_cell's_moment_μB": 0, "highest_filled_orbital": {"eV": -0.31, "percent_on_the_guest": 0}, "lowest_empty_orbital": {"eV": 1.82, "percent_on_the_guest": 9}}}}, "HSE06": {"moments_and_shares": "Hirshfeld's and Voronoi's, in our DFT code", "nearest_atoms_of_the_replaced_atom_Å": {"Se": [2.64, 2.64, 2.64, 2.65]}, "by_charge": {"+2": {"is_settled": false, "nearest_atoms_Å": {"Se": [2.31, 2.32, 2.32, 2.33]}, "guest_off_its_site_Å": 0.01, "largest_move_of_a_host_atom_Å": 0.33, "the_cell's_moment_μB": 0, "highest_filled_orbital": {"eV": -0.33, "percent_on_the_guest": 0}, "lowest_empty_orbital": {"eV": 2.38, "percent_on_the_guest": 6}}}}, "DD-RSH-CAM": {"moments_and_shares": "Hirshfeld's and Voronoi's, in our DFT code", "nearest_atoms_of_the_replaced_atom_Å": {"Se": [2.64, 2.64, 2.64, 2.65]}, "by_charge": {"+2": {"nearest_atoms_Å": {"Se": [2.3, 2.31, 2.31, 2.32]}, "guest_off_its_site_Å": 0.01, "largest_move_of_a_host_atom_Å": 0.34, "the_cell's_moment_μB": 0, "highest_filled_orbital": {"eV": -0.33, "percent_on_the_guest": 0}, "lowest_empty_orbital": {"eV": 2.89, "percent_on_the_guest": 6}}, "0": {"nearest_atoms_Å": {"Se": [2.57, 2.59, 2.63, 2.68]}, "guest_off_its_site_Å": 0.11, "largest_move_of_a_host_atom_Å": 0.17, "the_cell's_moment_μB": 0, "highest_filled_orbital": {"eV": 1.39, "percent_on_the_guest": 20}, "lowest_empty_orbital": {"eV": 3.29, "percent_on_the_guest": 2}}}}}, "structure": {"host": {"relaxed_in": "r²SCAN+rVV10", "relaxed_by": "our DFT code", "cell": {"a": 4.316, "c": 7.043}, "sites": [["Cd", "2b", "1/3", "2/3", 0], ["Se", "2b", "1/3", "2/3", 0.3757]], "starting_structure": "a measured one from the Crystallography Open Database"}, "defect_in_r²SCAN+rVV10": {"supercell_vectors_Å": [[8.633, 0.0, -7.043], [-4.316, 7.476, -7.043], [4.316, 7.476, 7.043]], "the_16_nearest_atoms_from_the_guest_by_charge_Å": {"+2": [["Se", -1.9, -1.09, -0.76], ["Se", 1.89, -1.11, -0.76], ["Se", 0.01, 2.19, -0.76], ["Se", 0.02, 0.01, 2.33], ["Cd", -2.17, -1.26, 3.47], ["Cd", -2.11, -1.2, -3.55], ["Cd", 0.03, 2.44, -3.55], ["Cd", -0.01, 2.54, 3.48], ["Cd", 2.12, -1.23, -3.55], ["Cd", -4.31, 0.06, 0.07], ["Cd", 2.21, 3.71, 0.07], ["Cd", 2.23, -1.26, 3.48], ["Cd", 4.32, 0.06, 0.0], ["Cd", 2.11, -3.77, 0.07], ["Cd", -2.21, 3.72, 0.0], ["Cd", -2.11, -3.78, 0.0]]}}}, "notes": {"on all the methods": ["Charges from +2 to 0 were calculated, in a supercell of 48 atoms whose images lie 11.1 Å apart. There, at one mean-value k-point, away from Γ, VASP relaxed 26 defect structures with PBEsol, and then, with r²SCAN+rVV10, the best at each charge that the defect held. A relaxation stops, often at its first step in the second functional, once it is predicted to gain under 4 meV more in the first or 8 meV in the second (16 after its first step), and that gain is counted. One that runs out of steps may have up to 50 meV left. The size correction (after Kumagai and Oba) uses a static permittivity of 9.4 to 10.0 by axis. Of the structures in PBEsol, 12 began from random distortions, at charges of +2, +1 and 0. Where PBEsol left other forms near the best there, the lowest few were relaxed in r²SCAN+rVV10 too. Last, two in PBEsol began from the best structure of a nearby charge. That stage found no clearly lower state that is counted.", "Only the nearest neighbours are listed, so longer bonds may be left out.", "Every value leaves out spin–orbit coupling, which in r²SCAN+rVV10 narrows the host's gap by 0.12 eV (11%).", "The host was relaxed with its symmetry kept. On a coarser k-mesh that both codes took, VASP's gap with the supercell's PAW files differs from our DFT code's in HSE06 by −0.005 eV (−0.3%), and in DD-RSH-CAM by +0.011 eV (+0.5%).", "DD-RSH-CAM's share of exact exchange comes from the electronic permittivity in r²SCAN, and wasn't made self-consistent. Fitted to the screening in the random-phase approximation on r²SCAN's bands, its inverse range is 1.19 Å⁻¹.", "The search can still miss a lower structure. In 91 settled defects of a random sample, twelve further random starting structures at each charge that they held lowered the least energy at some Fermi level by over 0.1 eV in 11, in r²SCAN's first supercell. The median of those falls was 0.4 eV (17% of the gap), and the largest 1.9 eV. Counting unstable charges too, 27 of 424 states fell by over 0.1 eV. This record's values include no such further random structures.", "To scale any error here, 0.1 eV is 6.3% of this crystal's gap in HSE06. The tests and other runs of ours that the methods' notes cite mostly used earlier builds of the programs."], "on r²SCAN+rVV10": ["Aligned by the mean electrostatic potential, HSE06's valence-band top lies 0.29 eV below r²SCAN+rVV10's, and its conduction-band bottom 0.22 eV above r²SCAN+rVV10's, whose gap is 1.07 eV with the supercell's settings. Unless it is said below, a deep level stays put while those edges move, so its depth changes by that edge's shift.", "With r²SCAN+rVV10, VASP also relaxed the states that are stable or nearly so in a larger supercell, of 96 atoms whose images lie 14.1 Å apart, and corrected them likewise. That changed their energies by +0.01 eV at +2 and −0.01 eV at 0. In that cell they and the perfect crystal were last relaxed with four k-points in place of one, which by itself changed their energies by up to 0.01 eV. The results include those changes, while the structures are the first cell's. Any other charge takes the change of the nearest one that was repeated. Counting from the valence-band top, the first cell alone gave (+2/+1) not settled; (+1/0) not settled.", "The level (+2/+1) isn't settled: at a charge of +1, the search for a trapped electron found, as its lowest, one that has at most a quarter of its orbital on any one atom, and whose depth this method can't give. It isn't known whether the defect can turn negative.", "At a charge of +2, it has 4 Se at 2.32 Å, where Cd had 4 Se at 2.64 Å.", "These further numbers aren't settled. A state at a charge of +1 isn't counted, since a carrier might trap itself more deeply. If it is counted, then by r²SCAN+rVV10's own states, at +2, +1 and 0, (+2/+1) lies 0.01 eV inside the conduction band, and (+1/0) lies 0.02 eV inside the conduction band. At a charge of +1 the search for a trapped electron found one that is bound by 0.06 eV, but only 24% of it lies on its leading atom. The distortion that traps the electron costs 0.50 eV, so that its light would peak at 1.03 eV.", "Whether a charge more negative than +1 is stable isn't known, since that turns on an energy that this method can't give.", "These numbers aren't settled, and are only for information. With the Fermi level at the valence-band top, the formation energy came out at 0.42 eV or less at a charge of +1 and 1.99 eV or less at 0. A bound isn't a run's energy, but that of the next charge with a weakly bound carrier added.", "With the Fermi level less than 0.55 eV above the valence-band top its energy is below zero, so it would form until it had pushed the Fermi level back.", "The chemical potentials rest on energies at 0 K in r²SCAN+rVV10, by our DFT code, of the elements, the host and any competing phases, each relaxed within its symmetry and searched for lower magnetic states in small cells. Those phases were picked from lists of known and predicted crystals by earlier calculations and learned potentials' estimates, so one may have been missed. Unmeasured cells that seem to be only the host with a little of the guest weren't counted."], "on HSE06": ["Our DFT code then relaxed the perfect cell and three of the defect's structures in HSE06, on the same lattice but without dispersion forces. The perfect cell's atoms hardly moved. The valence-band top and the gap of 1.58 eV are HSE06's by our DFT code for the crystal's own cell, whose atoms were relaxed likewise, but on a k-mesh and with its symmetry kept. That hardly changed the gap.", "At each structure's end our DFT code searched for a lower electronic state, with the net spin free. The atoms were held in that search, so it can miss a state that is lower only once they have moved. For the states that count it found none more than 0.03 eV lower.", "With r²SCAN+rVV10, VASP also relaxed the states that are stable or nearly so in a larger supercell, of 96 atoms whose images lie 14.1 Å apart, and corrected them likewise. That changed their energies by +0.01 eV at +2 and −0.01 eV at 0. In that cell they and the perfect crystal were last relaxed with four k-points in place of one, which by itself changed their energies by up to 0.01 eV. HSE06 wasn't run in that cell, and its energies at those charges are given the same changes. Any other charge takes the change of the nearest one that was repeated.", "As the Fermi level rises through the gap, the defect's charge seems to go from +2 to +1, then 0. (+2/+1) isn't settled: at a charge of +1, the search for a trapped electron found, as its lowest, one that has at most a quarter of its orbital on any one atom, and whose depth this method can't give. (+1/0) isn't settled: at a charge of +1, the search for a trapped electron found, as its lowest, one that has at most a quarter of its orbital on any one atom, and whose depth this method can't give. It isn't known whether the defect can turn negative.", "Counting from the valence-band top, the study from r²SCAN+rVV10's energies, in the same gap, has (+2/+1) not settled; (+1/0) not settled. Not all of that study's levels are settled.", "At a charge of +2, it has 4 Se at 2.32 Å, where Cd had 4 Se at 2.64 Å.", "The defect's own relaxation in HSE06 gained 0.00 eV at +2, 0.00 eV at +1 and 0.01 eV at 0.", "These further numbers aren't settled. By HSE06's own states, at +2, +1 and 0, (+1/0) lies 0.04 eV inside the conduction band, and (+2/+1) lies 0.16 eV inside the conduction band."], "on DD-RSH-CAM": ["Our DFT code then relaxed the perfect cell and three of the defect's structures in DD-RSH-CAM, on the same lattice but without dispersion forces. The perfect cell's atoms hardly moved. The valence-band top and the gap of 2.10 eV are DD-RSH-CAM's by our DFT code for the crystal's own cell, whose atoms were relaxed likewise, but on a k-mesh and with its symmetry kept. That hardly changed the gap. DD-RSH-CAM's share of exact exchange falls from 100% at short range to 16% at long range, which is the inverse of the crystal's electronic permittivity, and is half way between at 0.4 Å.", "At each structure's end our DFT code searched for a lower electronic state, with the net spin free. The atoms were held in that search, so it can miss a state that is lower only once they have moved. For the states that count it found none more than 0.03 eV lower.", "With r²SCAN+rVV10, VASP also relaxed the states that are stable or nearly so in a larger supercell, of 96 atoms whose images lie 14.1 Å apart, and corrected them likewise. That changed their energies by +0.01 eV at +2 and −0.01 eV at 0. In that cell they and the perfect crystal were last relaxed with four k-points in place of one, which by itself changed their energies by up to 0.01 eV. DD-RSH-CAM wasn't run in that cell, and its energies at those charges are given the same changes. Any other charge takes the change of the nearest one that was repeated.", "As the Fermi level rises through the gap, the defect's charge goes from +2 to 0. (+2/0) lies 2.01 eV above the valence-band top and 0.09 eV below the conduction-band bottom. It takes more than one electron at once, but there the charge +1 lies 0.05 eV higher, so near that a negative U isn't shown. No negative state was found to be stable in the gap.", "Counting from the valence-band top, the study from r²SCAN+rVV10's energies, in HSE06's gap of 1.6 eV, has (+2/+1) not settled; (+1/0) not settled. Not all of that study's levels are settled.", "At a charge of +2, it has 4 Se at 2.31 Å, where Cd had 4 Se at 2.64 Å. At a charge of 0, it has 4 Se at 2.57 to 2.68 Å, where Cd had 4 Se at 2.64 Å.", "The defect's own relaxation in DD-RSH-CAM gained 0.01 eV at +2, 0.00 eV at +1 and 0.01 eV at 0.", "No run was made at a negative charge, since the search stops where PBEsol shows no level of the defect's own for more electrons, so such a state isn't ruled out."]}, "run_times": ["HSE06 single point, with a search for lower states, in our DFT code (48 atoms): 189 s on 8 vCPUs (AMD EPYC).", "HSE06 relaxation, with a search for lower states, in our DFT code, 4 runs (48 atoms): 92 to 605 s each on 8 vCPUs (AMD EPYC, Intel Xeon).", "HSE06 band edges of the host in our DFT code (4 atoms): 6 s on 16 vCPUs (AMD EPYC).", "HSE06 relaxation of the host's own cell in our DFT code (4 atoms): 55 s on 8 vCPUs (Intel Xeon).", "DD-RSH-CAM single point, with a search for lower states, in our DFT code (48 atoms): 236 s on 8 vCPUs (AMD EPYC).", "DD-RSH-CAM relaxation, with a search for lower states, in our DFT code, 4 runs (48 atoms): 107 to 541 s each on 8 vCPUs (AMD EPYC, Intel Xeon).", "DD-RSH-CAM band edges of the host in our DFT code (4 atoms): 9 s on 16 vCPUs (AMD EPYC).", "DD-RSH-CAM relaxation of the host's own cell in our DFT code (4 atoms): 51 s on 8 vCPUs (Intel Xeon).", "HSE06 single point of a reference in our DFT code, 2 runs (2 atoms): 7 to 17 s each on 8 vCPUs (AMD EPYC).", "r²SCAN+rVV10 single point, with a search for lower states, in our DFT code, 2 runs (48 atoms): 43 to 62 s each on 8 vCPUs (AMD EPYC, Intel Xeon).", "r²SCAN+rVV10 single point of a reference in our DFT code, 2 runs (2 atoms): 3 to 4 s each on 8 vCPUs (AMD EPYC)."]}